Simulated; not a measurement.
{"formula": "CsPbCl3", "space_group": "Pm-3m", "property": "the elastic constants, and the bulk, shear and Young's moduli", "method": {"name": "small strains, starting from the crystal as relaxed in vdW-DF-cx", "program": "VASP 6.6.1", "run_in": "vdW-DF-cx", "as_run": ["VASP strained the relaxed crystal, in vdW-DF-cx."], "in_general": "The cell is strained slightly along each independent direction, its atoms are relaxed, and the elastic constants are read from the stresses, in the ground state's own method and magnetic order. The moduli are Hill's means for a dense polycrystal at 0 K. They say how a perfect crystal gives at first, and nothing of when it yields or breaks. Our DFT code, VASP or ABINIT gives the forces and stresses, and our own scripts fit the constants to them. Outside our DFT code they also relax the atoms, and they correct VASP's stress for its cutoff."}, "notes": ["VASP strained the relaxed crystal, in vdW-DF-cx."], "caution": "Some of these results are doubtful; see the notes after them.", "structure": {"cell": {"a": 5.642}, "sites": [["Cs", "1a", 0, 0, 0], ["Pb", "1b", 0.5, 0.5, 0.5], ["Cl", "3c", 0, 0.5, 0.5]], "relaxed_in": "vdW-DF-cx", "starting_structure": "a calculated one from the Materials Project"}, "values": {"bulk_modulus_in_GPa": 24, "shear_modulus_in_GPa": 11, "Young's_modulus_in_GPa": 28}, "notes_on_the_results": {"notes": ["Elastic constants in GPa (atoms relaxed under strains of about 1%): C₁₁ = 57.8, C₁₂ = 7.2, C₄₄ = 5.3.", "A polycrystal, by Hill's mean: bulk modulus 24.1 GPa, shear modulus 10.5 GPa, Young's modulus 27.5 GPa, Poisson's ratio 0.31. The crystal is so anisotropic that the mean is only a rough guide, since Reuss's and Voigt's bounds put the shear modulus between 7.7 and 13.3 GPa."]}, "run_times": {"this_calculation": ["The learned potential PET-OMat, finite-difference Hessian to precondition DFT's relaxation, 2 runs (5 atoms): 1 s each on 4 vCPUs (AMD EPYC).", "VASP, vdW-DF-cx relaxation in a fixed cell for the elastic constants, 2 runs (5 atoms, 5×5×5 k-mesh, 1 step): 39 s each on 16 vCPUs (Intel Xeon).", "Together these used 21 vCPU-minutes."]}}